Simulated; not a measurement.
{"material": "amorphous Al₀.₆Si₀.₄O₁.₇ on monolayer WS₂", "family": "amorphous insulators on monolayer channels", "design": {"channel": "WS2", "host": "Al", "guest": "Si", "share": 0.4, "nitrogen": 0}, "what": "one cell of amorphous Al₀.₆Si₀.₄O₁.₇", "formula": "Al26O73Si17", "method": "Quenched from the melt with the learned potential PET-MAD, which also gave the vibrations, and relaxed with its cell in r²SCAN (our DFT code). The gap with vibrations is from one snapshot, so its difference from the gap at rest is noisy. A gap is at Γ. It passes over one filled level for every 20 anions, and up to as many empty ones that are spread over fewer than ten atoms. The optical permittivity is from r²SCAN in VASP.", "check_against_measurements": {"summary": "This method failed its check, against 20 barriers for holes by photoemission on MoS₂ and WS₂ of one or more layers. A change of insulator was 1.31 eV off (root mean square), where 0.5 was allowed and predicting no change gives 1.28. The values were 1.0 eV off, and the worst, one each of TiO₂ and ZnO, 2.5 eV. Three changes of channel on silica were 0.95 eV off, against 0.57. Six conduction edges by internal photoemission were from 0.4 eV too low to 1.4 eV too high. These figures are from before hydrogen was tethered to the anions in the melt. The channel's gap, which the barrier for electrons subtracts, is unchecked, as are the density, the permittivity and the bonds.", "properties": {}}, "caveats": ["By our own rule, a cell is partly crystallised if its cations' strongest Bragg peak is over half a perfect crystal's. Glassy ones have 0.15 to 0.4 of it, and some lie between.", "The hybrid's gaps of these glasses can miss those of real films by about 2 eV either way. Silica's is 9.9 eV against a measured 8.9 (Afanas'ev and Stesmans, 2000)."], "quench_ps": 13.8, "partly_crystallised": false, "density_g_cm3": 2.478, "optical_permittivity_zz": 2.345, "gap_ev": {"r2scan": 5.022, "hse06": 6.112, "dielectric_dependent_pbe0": 8.668, "dielectric_dependent_pbe0_with_vibrations": 8.365}, "cations": {"Al": {"anions_around": 4.192, "median_bond_angstrom": 1.789}, "Si": {"anions_around": 4.0, "median_bond_angstrom": 1.618}}, "largest_force_left_ev_angstrom": 0.043, "structure_from_learned_potential": {"lattice_angstrom": [[11.64, 0.0, 0.0], [0.0, 11.64, 0.0], [0.0, 0.0, 11.64]], "sites_fractional": [["O", 0.2405, 0.813, 0.4198], ["O", 0.2096, 0.2966, 0.8443], ["O", 0.5197, 0.3534, 0.0443], ["O", 0.856, 0.1144, 0.0367], ["O", 0.6528, 0.9927, 0.0036], ["O", 0.8634, 0.0256, 0.2546], ["O", 0.9259, 0.8368, 0.4039], ["Si", 0.0253, 0.5041, 0.2946], ["O", 0.6821, 0.1396, 0.1733], ["O", 0.5658, 0.567, 0.4832], ["O", 0.6725, 0.7188, 0.9016], ["O", 0.0557, 0.8838, 0.2037], ["O", 0.6911, 0.3611, 0.8346], ["O", 0.2688, 0.4515, 0.6522], ["Al", 0.0509, 0.2963, 0.5635], ["O", 0.2354, 0.3743, 0.0957], ["Si", 0.1599, 0.5241, 0.607], ["Al", 0.1965, 0.413, 0.9619], ["O", 0.1494, 0.4565, 0.3145], ["O", 0.3179, 0.027, 0.5216], ["O", 0.9914, 0.243, 0.4242], ["Si", 0.2714, 0.1301, 0.5954], ["Si", 0.4993, 0.2532, 0.668], ["Al", 0.4017, 0.5989, 0.9344], ["Si", 0.3667, 0.9676, 0.1531], ["O", 0.7798, 0.6148, 0.1688], ["Al", 0.2429, 0.365, 0.2423], ["O", 0.0789, 0.4955, 0.9221], ["O", 0.4248, 0.8296, 0.1747], ["Al", 0.902, 0.6976, 0.4407], ["Al", 0.9553, 0.6181, 0.7159], ["Al", 0.3178, 0.3855, 0.7731], ["O", 0.8841, 0.2479, 0.2178], ["O", 0.7568, 0.4462, 0.5845], ["Si", 0.1161, 0.1694, 0.3828], ["O", 0.3139, 0.4843, 0.8901], ["Al", 0.3258, 0.9343, 0.4078], ["O", 0.0794, 0.0399, 0.3774], ["O", 0.5725, 0.1475, 0.7157], ["O", 0.5817, 0.4988, 0.26], ["Si", 0.7063, 0.1067, 0.6848], ["O", 0.9595, 0.3132, 0.9527], ["Al", 0.7823, 0.0207, 0.9373], ["O", 0.7577, 0.2858, 0.398], ["O", 0.0079, 0.6421, 0.3303], ["Al", 0.9755, 0.7906, 0.956], ["O", 0.47, 0.8669, 0.3964], ["O", 0.9902, 0.5048, 0.1595], ["O", 0.5315, 0.8803, 0.6922], ["Si", 0.5331, 0.8406, 0.2737], ["Al", 0.3349, 0.697, 0.1316], ["Al", 0.4799, 0.4456, 0.1516], ["Al", 0.7894, 0.7873, 0.8429], ["O", 0.673, 0.5841, 0.719], ["O", 0.0642, 0.4403, 0.5518], ["O", 0.2026, 0.6054, 0.5023], ["O", 0.7697, 0.069, 0.8005], ["Si", 0.5967, 0.6344, 0.8258], ["O", 0.1031, 0.8661, 0.9666], ["O", 0.4207, 0.5779, 0.0948], ["Al", 0.7153, 0.5977, 0.5516], ["Al", 0.2511, 0.8473, 0.9239], ["O", 0.7739, 0.6197, 0.4062], ["O", 0.368, 0.2238, 0.6289], ["O", 0.6451, 0.7622, 0.5411], ["O", 0.8558, 0.8851, 0.9416], ["Al", 0.7563, 0.446, 0.7363], ["Al", 0.4748, 0.507, 0.3719], ["O", 0.3911, 0.7327, 0.5714], ["O", 0.8774, 0.65, 0.5883], ["O", 0.1962, 0.2308, 0.2941], ["O", 0.8593, 0.5207, 0.9823], ["O", 0.6168, 0.9347, 0.2239], ["Si", 0.2949, 0.6979, 0.4686], ["O", 0.2716, 0.9484, 0.0531], ["Al", 0.5182, 0.7172, 0.4673], ["O", 0.467, 0.0533, 0.1144], ["Si", 0.6556, 0.8727, 0.6326], ["O", 0.3183, 0.7241, 0.9814], ["O", 0.9194, 0.4348, 0.352], ["Si", 0.8219, 0.1284, 0.1765], ["O", 0.5929, 0.7223, 0.3052], ["O", 0.3115, 0.9978, 0.2728], ["O", 0.5584, 0.3172, 0.5618], ["Si", 0.1239, 0.1911, 0.7877], ["O", 0.2049, 0.6936, 0.193], ["Si", 0.8919, 0.5833, 0.0999], ["O", 0.3917, 0.6401, 0.3804], ["O", 0.9022, 0.4783, 0.7769], ["Al", 0.1169, 0.9675, 0.0904], ["O", 0.4639, 0.6813, 0.8012], ["Al", 0.5635, 0.3787, 0.9057], ["O", 0.6904, 0.0015, 0.5906], ["O", 0.3887, 0.4128, 0.2796], ["O", 0.0725, 0.1048, 0.1071], ["O", 0.1008, 0.6079, 0.6989], ["O", 0.2065, 0.1045, 0.7141], ["Al", 0.6893, 0.6046, 0.2832], ["Al", 0.9727, 0.9487, 0.3213], ["Si", 0.881, 0.3027, 0.3459], ["Al", 0.7063, 0.3128, 0.534], ["O", 0.7698, 0.213, 0.624], ["Al", 0.9958, 0.1763, 0.0013], ["O", 0.0358, 0.2526, 0.7013], ["O", 0.464, 0.3369, 0.7822], ["Si", 0.9523, 0.4432, 0.9102], ["O", 0.7604, 0.8341, 0.7111], ["O", 0.2978, 0.8591, 0.7873], ["O", 0.5453, 0.5319, 0.9072], ["Si", 0.6058, 0.0342, 0.1238], ["Al", 0.0666, 0.7331, 0.2133], ["O", 0.9691, 0.7052, 0.0841], ["O", 0.1718, 0.2011, 0.5152], ["Al", 0.4105, 0.7996, 0.714], ["O", 0.0626, 0.1162, 0.8825], ["O", 0.9256, 0.7117, 0.8351]]}, "structure_after_r2scan": {"lattice_angstrom": [[11.609, 0.027, -0.128], [0.027, 11.73, -0.095], [-0.128, -0.095, 11.549]], "sites_fractional": [["O", 0.2401, 0.8151, 0.4212], ["O", 0.2125, 0.2969, 0.8425], ["O", 0.5223, 0.3554, 0.0432], ["O", 0.8533, 0.1143, 0.0342], ["O", 0.6523, 0.9872, 0.0054], ["O", 0.8653, 0.0261, 0.252], ["O", 0.9283, 0.8355, 0.3998], ["Si", 0.0244, 0.5034, 0.2954], ["O", 0.681, 0.1373, 0.1747], ["O", 0.5659, 0.5685, 0.485], ["O", 0.6731, 0.7222, 0.9023], ["O", 0.057, 0.8832, 0.2039], ["O", 0.6937, 0.3645, 0.8335], ["O", 0.2708, 0.453, 0.6505], ["Al", 0.0542, 0.3004, 0.5611], ["O", 0.2409, 0.3724, 0.0955], ["Si", 0.1615, 0.5269, 0.6074], ["Al", 0.2007, 0.4119, 0.9611], ["O", 0.1491, 0.4548, 0.3149], ["O", 0.3221, 0.0307, 0.5219], ["O", 0.9925, 0.2451, 0.4214], ["Si", 0.2725, 0.1332, 0.5947], ["Si", 0.5, 0.2567, 0.6678], ["Al", 0.4017, 0.5987, 0.9345], ["Si", 0.3666, 0.9664, 0.1536], ["O", 0.777, 0.6149, 0.1657], ["Al", 0.2432, 0.3637, 0.2432], ["O", 0.0796, 0.4915, 0.9252], ["O", 0.4235, 0.8293, 0.1745], ["Al", 0.9016, 0.6989, 0.4412], ["Al", 0.9572, 0.6153, 0.7176], ["Al", 0.3194, 0.3839, 0.7709], ["O", 0.8826, 0.248, 0.2154], ["O", 0.7552, 0.4456, 0.5838], ["Si", 0.1159, 0.1707, 0.3799], ["O", 0.315, 0.4834, 0.8894], ["Al", 0.3261, 0.9345, 0.4089], ["O", 0.0806, 0.0417, 0.3769], ["O", 0.5702, 0.1491, 0.7147], ["O", 0.5806, 0.4992, 0.2604], ["Si", 0.7028, 0.1059, 0.6838], ["O", 0.956, 0.3121, 0.953], ["Al", 0.7793, 0.0163, 0.9373], ["O", 0.7585, 0.2865, 0.3972], ["O", 0.0083, 0.6407, 0.3326], ["Al", 0.9744, 0.7883, 0.9597], ["O", 0.4703, 0.8661, 0.3983], ["O", 0.9876, 0.5033, 0.1592], ["O", 0.5354, 0.8767, 0.7], ["Si", 0.5331, 0.8401, 0.2752], ["Al", 0.3324, 0.6954, 0.1325], ["Al", 0.4768, 0.4444, 0.1516], ["Al", 0.7902, 0.785, 0.8418], ["O", 0.6742, 0.5858, 0.7207], ["O", 0.0649, 0.4434, 0.55], ["O", 0.2024, 0.6099, 0.5051], ["O", 0.7659, 0.0676, 0.8012], ["Si", 0.5966, 0.6353, 0.8276], ["O", 0.1018, 0.8629, 0.9667], ["O", 0.4186, 0.5769, 0.096], ["Al", 0.7164, 0.5972, 0.5499], ["Al", 0.2492, 0.845, 0.9239], ["O", 0.7734, 0.6213, 0.4047], ["O", 0.3656, 0.2302, 0.6317], ["O", 0.6455, 0.7625, 0.5414], ["O", 0.8561, 0.8836, 0.943], ["Al", 0.7561, 0.449, 0.7364], ["Al", 0.4751, 0.5083, 0.3723], ["O", 0.3928, 0.7351, 0.5725], ["O", 0.8786, 0.6496, 0.5886], ["O", 0.1952, 0.2307, 0.2918], ["O", 0.8584, 0.52, 0.9793], ["O", 0.6172, 0.9327, 0.2271], ["Si", 0.2943, 0.7, 0.4693], ["O", 0.2702, 0.9472, 0.0522], ["Al", 0.5175, 0.7174, 0.4675], ["O", 0.4666, 0.0502, 0.1157], ["Si", 0.6558, 0.872, 0.6345], ["O", 0.3159, 0.722, 0.9813], ["O", 0.9183, 0.4355, 0.3508], ["Si", 0.8215, 0.128, 0.1746], ["O", 0.5901, 0.7208, 0.3044], ["O", 0.3115, 0.9971, 0.2736], ["O", 0.5575, 0.3161, 0.5599], ["Si", 0.1248, 0.1928, 0.7853], ["O", 0.2035, 0.693, 0.1943], ["Si", 0.89, 0.5832, 0.0992], ["O", 0.3901, 0.6407, 0.3807], ["O", 0.9043, 0.4771, 0.775], ["Al", 0.1164, 0.9658, 0.0911], ["O", 0.4627, 0.6803, 0.8025], ["Al", 0.568, 0.3825, 0.9065], ["O", 0.6837, 0.9997, 0.5898], ["O", 0.3891, 0.4123, 0.2815], ["O", 0.0705, 0.102, 0.104], ["O", 0.1034, 0.6083, 0.7027], ["O", 0.2074, 0.106, 0.7117], ["Al", 0.6876, 0.6051, 0.2797], ["Al", 0.9738, 0.9486, 0.3205], ["Si", 0.8803, 0.3045, 0.344], ["Al", 0.7059, 0.3111, 0.5334], ["O", 0.7665, 0.2092, 0.6227], ["Al", 0.993, 0.1748, 0.9981], ["O", 0.0371, 0.2556, 0.6977], ["O", 0.4679, 0.3415, 0.7819], ["Si", 0.9524, 0.4407, 0.9103], ["O", 0.7654, 0.8371, 0.7107], ["O", 0.2982, 0.8586, 0.7887], ["O", 0.5482, 0.5348, 0.9098], ["Si", 0.6059, 0.03, 0.1261], ["Al", 0.0661, 0.7336, 0.2181], ["O", 0.967, 0.7039, 0.0872], ["O", 0.1739, 0.2044, 0.5133], ["Al", 0.4119, 0.7999, 0.7174], ["O", 0.0626, 0.1197, 0.8782], ["O", 0.925, 0.708, 0.8374]]}, "run_times": ["r²SCAN and HSE06 on the channel in our DFT code, 2 runs (3 to 12 atoms): 22 to 28 s each on 16 vCPUs (AMD EPYC, Intel Xeon).", "melt, quench and vibrations of the glass with PET-MAD, 6 runs (116 atoms): 2,317 to 2,415 s each on 4 vCPUs (AMD EPYC).", "r²SCAN relaxation of the glass in our DFT code, 6 runs (116 atoms): 118 to 211 s each on 16 vCPUs (AMD EPYC, Intel Xeon).", "levels of the glass in our DFT code, once with HSE06 and twice with dielectric-dependent PBE0, 6 runs (116 atoms): 167 to 314 s each on 16 vCPUs (AMD EPYC, Intel Xeon).", "melt and quench of the film with PET-MAD, 16 runs (147 atoms): 955 to 2,383 s each on 4 vCPUs (AMD EPYC, Intel Xeon).", "relaxation of the sheet on the film with PET-MAD and D3, 16 runs (183 atoms): 334 to 704 s each on 4 vCPUs (AMD EPYC, Intel Xeon).", "r²SCAN+rVV10 relaxation of the stack in our DFT code, 16 runs (183 atoms): 50 to 267 s each on 16 vCPUs (AMD EPYC, Intel Xeon)."]}